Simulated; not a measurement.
{"formula": "RbHTeOF4", "space_group": "C2/c", "property": "large polarons", "method": {"name": "r²SCAN, by Fröhlich's model and Feynman's solution of it, from the band masses, the Born charges and the vibrations at Γ", "program": "dft", "known_error": "In our tests on six simple semiconductors and halides, the electrons' coupling lay within 20% of the value that follows from measurements in five (listed by Devreese, arXiv:cond-mat/0004497) and was half of it in CuCl (whose measured phonon we took from memory), and holes, edges of d or f bands and compounds of Pb, Bi or Po weren't tested."}, "notes": ["Spin–orbit coupling is left out. Where an edge is made of the levels of Te, other than s levels, it can change that carrier's mass severalfold, and the other values change with the mass.", "Masses are in electron masses, at the polar phonons' energy from each band edge, and α is the Fröhlich coupling. The model leaves out short-range forces, which can trap a carrier whatever its α.", "Here k is in the reciprocal vectors of the cell that is given.", "The remaining notes are on the crystal's structure and ground state.", "The gap of a halide in r²SCAN is typically 25 to 35% too narrow, by our tests."], "caution": "Some of these results are doubtful; see the notes after them.", "structure": {"cell": {"a": 15.815, "b": 4.864, "c": 13.723, "beta": 93.59}, "sites": [["Rb", "8f", 0.1499, 0.1062, 0.3694], ["H", "8f", 0.1814, 0.1399, 0.1274], ["Te", "8f", 0.0876, 0.4673, 0.6227], ["O", "8f", 0.1872, 0.3241, 0.1565], ["F", "8f", 0.0287, 0.1812, 0.1468], ["F", "8f", 0.1008, 0.3785, 0.7657], ["F", "8f", 0.1006, 0.3921, 0.9862], ["F", "8f", 0.1786, 0.1822, 0.5896]], "relaxed_in": "r²SCAN", "starting_structure": "a calculated one from the Materials Project"}, "values": {"electron_frohlich_coupling": 7.23, "electron_polaron_binding_meV": null, "electron_polaron_mass_m_e": null, "hole_frohlich_coupling": null, "hole_polaron_binding_meV": null, "hole_polaron_mass_m_e": null, "mean_longitudinal_polar_phonon_meV": 36}, "ground_state": {"method": "r²SCAN", "program": "dft", "energy_above_hull_meV_per_atom": 0, "magnetic_order": "none"}, "notes_on_the_results": {"notes": ["ε∞ is 2.25 and ε₀ is 5.73, and 1/ε∞ − 1/ε₀, as a mean over directions, is 0.269. The longitudinal polar modes that screen most lie between 11 and 85 meV. One mean stands for them only roughly.", "Electrons, at a point near k = (1, 0, −0.33): the conductivity mass is 1.3, and α uses ⟨√m⟩² = 1.6, over 2 bands. Summed over the polar modes, α is 7.23, and with a mean phonon of 36 meV the length √(ħ/2mω) is 8.3 Å. The polaron is bound by 301 meV, and its mass is 63. With the band's anisotropy, the coupling is taken to add to the polaron's mass as α = 8.65 would in a round band. The bands' mixing, which is left out, would make the polaron heavier. By direction and band, the masses run from about 0.92 to 14 or more, so one mass stands for them only roughly. The polaron's binding and mass count as no value, since so strongly coupled a carrier may well trap itself and hop, which a large polaron's model doesn't describe.", "Holes, at a point near k = (0.52, 0.5, −0.17): their bands are flat in some direction, so they have no mass, and the model doesn't apply.", "The remaining notes are on the crystal's structure and ground state.", "The crystal's relaxation began in space group Cc with 32 atoms in the primitive cell, and ended within 0.03 Å of the higher symmetry of space group C2/c."]}, "run_times": {"this_property": ["r²SCAN DFPT Γ-point phonons, permittivity and Born charges with their ground state (32 atoms, 24 k-points, further k-points of its own for the field's response): 3.0 min on 16 vCPUs (Intel Xeon).", "r²SCAN single point with band energies, 2 runs (32 atoms, 24 k-points): 2.1 min (bands at 393 k-points) and 2.2 min (bands at 197 k-points) on 16 vCPUs (Intel Xeon).", "r²SCAN single point with band energies (32 atoms, 24 k-points, bands at 1 k-point): 21 s on 4 vCPUs (Intel Xeon).", "Together these used 2.0 vCPU-hours."]}}